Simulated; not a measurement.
{"formula": "BaCaCuSb2", "space_group": "Cmc2_1", "property": "Mössbauer parameters", "of": {"nucleus": "121Sb"}, "method": {"name": "r²SCAN+rVV10", "program": "dft", "known_error": "In our tests its isomer shifts missed 16 measured ones by 0.5 mm/s on average, and its quadrupole couplings missed 83 measured ones of various elements, three of them Sb's, by 10% in the median."}, "notes": ["The parameters are for atoms at rest. Velocities are for the γ ray of 37.13 keV. The coupling is eQVzz, for the ground level's tabulated quadrupole moment Q of −543 mb (Stone, IAEA, INDC(NDS)-0833, 2021). A site's number counts its element's sites in the structure's order.", "The isomer shift is against InSb, from the density at the nucleus by a straight line that is fitted to the measured shifts of 16 sites. In our tests that line put InSb itself at +0.47 mm/s, and not at zero. How well it ranks similar crystals hasn't been tested.", "Spin–orbit coupling is left out, which can move the gradients at and beside Sb. In our tests it moved some heavy elements' by next to nothing, and Bi's in Bi₂Se₃ by over half.", "Where the asymmetry is near 1, the signs and Vzz's axis say little."], "values": {"sites": {"Sb1": {"isomer_shift_mm_per_s": 1.02, "quadrupole_coupling_mm_per_s": 4.78, "Vzz_1e21_V_per_m2": -10.9, "asymmetry": 0.51, "Vzz_axis": "at 77° to its shortest bond (to Cu)"}, "Sb2": {"isomer_shift_mm_per_s": 0.82, "quadrupole_coupling_mm_per_s": -7.56, "Vzz_1e21_V_per_m2": 17.3, "asymmetry": 0.85, "Vzz_axis": "at 25° to its shortest bond (to Cu)"}}, "mean_isomer_shift_mm_per_s": 0.92}, "structure": {"cell": {"a": 4.635, "b": 17.874, "c": 7.236}, "sites": [["Ba", "4a", 0, 0.207, 0], ["Ca", "4a", 0, 0.0131, 0.2617], ["Cu", "4a", 0, 0.4159, 0.1162], ["Sb", "4a", 0, 0.1497, 0.5297], ["Sb", "4a", 0, 0.441, 0.4859]], "relaxed_in": "r²SCAN+rVV10", "starting_structure": "a calculated one from the Open Quantum Materials Database"}, "ground_state": {"method": "r²SCAN+rVV10", "program": "dft", "energy_above_hull_meV_per_atom": 87, "magnetic_order": "none"}, "notes_on_the_results": {"notes": ["By Löwdin's projections, Sb1's valence shell holds 1.58 s and 4.02 p electrons, of which the p orbital along the axis of Vzz holds 1.39 electrons, and the two across it 1.32 each on average; Sb2's valence shell holds 1.58 s and 3.98 p electrons, of which the p orbital along the axis of Vzz holds 1.24 electrons, and the two across it 1.37 each on average. These counts move charge from anions to cations, so they compare only between sites with like neighbours, and to about 0.03 electron. In our tests an imbalance of under 0.2 electron followed the gradient poorly. In a few test crystals an s electron was worth about −19 mm/s of shift, and a p electron +1."]}, "run_times": {"this_property": ["r²SCAN+rVV10 single point with electric field gradients, 2 runs (10 atoms): 23 s (756 k-points) and 37 s (1,296 k-points) on 16 vCPUs (AMD EPYC).", "r²SCAN+rVV10 single point (10 atoms, 360 k-points): 41 s on 16 vCPUs (Intel Xeon).", "Together these used 27 vCPU-minutes."]}}